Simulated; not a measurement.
{"formula": "K4CeY3S8", "space_group": "R-3m", "property": "orbital make-up of the electronic states", "method": {"name": "r²SCAN+rVV10, with Löwdin's projections of the states", "program": "our DFT code", "known_error": "In our tests on 61 crystals, our DFT code and VASP agreed within 0.05 eV on a centre and 1 point on a share nine times in ten, but another choice of orbitals often changes a share by 10 to 60% of itself, and typically moves a centre by 0.1 eV, or by 0.3 for an early metal's d and 0.7 for a metal's p."}, "notes": ["Our DFT code projects the states on free atoms' orbitals, made orthogonal by Löwdin's method, and our own script averages over energy, so counts and shares are approximate.", "A shell's centre is the mean energy of the middle 80% of its filled states, over all its element's atoms, and its marks are the means around their 10% and 90% points. Its count includes its share of the bonds, so a formally empty shell has one too.", "Energies are from the valence-band top, and states are counted down to −12 eV, or −17 for K 3p, Ce 5d, Y 4d and S 3p. A shell may have gaps between its marks, so its centre is a mean and needn't be a level. Weight in a distant band can pull a mark far out, and the centre too.", "The shares of the highest filled and the lowest empty state are means over any states that are degenerate with them. Those within 0.3 eV can differ, since a flatter band nearby can outweigh that state.", "The rest of the states lies in shells that aren't named, such as most elements' outer s, or in no orbital, as between the atoms. Most metals' empty p shells aren't projected on, so their neighbours' counts and shares take in part of that weight.", "The d shells of Ce and Y are wide enough to take in part of the neighbours' states, so their weight in the filled states can be too high.", "These states are calculated without spin–orbit coupling, which would split Ce 4f.", "The remaining notes are on the crystal's structure and ground state.", "r²SCAN leaves the 4f electron of trivalent Ce at the Fermi level, which can make an insulator a metal. A partly filled 4f shell has several states in r²SCAN, and a calculation can end in one that is up to 0.1 eV per atom above the lowest.", "Beside the open 4f shell of trivalent Ce, Eu or Yb, the gap in r²SCAN+rVV10 usually opens at the 4f levels, and was 4 to 8 times too narrow in our tests on five oxides.", "r²SCAN+rVV10 can choose the wrong magnetic order, or give one to a crystal that really has none."], "caution": "The crystal's structure or ground state is in some doubt; see the notes after the results.", "values": {"filled_shells": {"K 3p": {"electrons_per_atom": 6.0, "centre_eV": -14.65, "lower_mark_eV": -14.8, "upper_mark_eV": -14.2}, "Ce 5d": {"electrons_per_atom": 1.8, "centre_eV": null, "lower_mark_eV": null, "upper_mark_eV": -3.1}, "Ce 4f": {"electrons_per_atom": 1.2, "centre_eV": -0.31, "lower_mark_eV": -2.7, "upper_mark_eV": 0.0}, "Y 4d": {"electrons_per_atom": 1.7, "centre_eV": null, "lower_mark_eV": null, "upper_mark_eV": -3.0}, "S 3p": {"electrons_per_atom": 4.9, "centre_eV": -3.34, "lower_mark_eV": -4.3, "upper_mark_eV": -2.5}}, "shares_within_0.3_eV_of_the_valence_band_top_percent": {"Ce 4f": 98, "Y 4d": 1}, "shares_within_0.3_eV_of_the_conduction_band_bottom_percent": {"Y 4d": 44, "Ce 4f": 22, "Ce 5d": 15, "S 3p": 6, "the rest": 14}, "shares_of_the_highest_filled_state_percent": {"Ce 4f": 100}, "shares_of_the_lowest_empty_state_percent": {"Y 4d": 58, "Ce 5d": 17, "S 3p": 7, "the rest": 17}, "other_spins_edge_below_the_valence_band_top_eV": 2.03, "other_spins_edge_above_the_conduction_band_bottom_eV": 0.04, "top_and_bottom_have_opposite_spins": false}, "structure": {"cell": {"a": 8.149, "c": 21.798}, "sites": [["K", "3a", 0, 0, 0], ["K", "9e", 0.5, 0, 0], ["Ce", "3b", 0, 0, 0.5], ["Y", "9d", 0.5, 0, 0.5], ["S", "6c", 0, 0, 0.2346], ["S", "18h", 0.1624, 0.8376, 0.0979]], "relaxed_in": "r²SCAN+rVV10", "starting_structure": "a calculated one from the Alexandria database"}, "ground_state": {"method": "r²SCAN+rVV10", "program": "our DFT code", "energy_above_hull_meV_per_atom": 5, "magnetic_order": "ferromagnetic", "kind_of_order_is_decided_in_this_method": false}, "notes_on_the_results": {"notes": ["Part of Ce 5d lies far down, among the s bands, which pull its lower mark down to −13.0 eV, and can pull its centre too, which comes out at −4.81 eV, so neither is given as a value.", "Part of Y 4d lies far down, among the s bands, which pull its lower mark down to −12.9 eV, and can pull its centre too, which comes out at −4.63 eV, so neither is given as a value.", "The highest energy at which K 3p holds most of the states is −14.43 eV, and the next band begins 0.75 eV above that.", "The remaining notes are on the crystal's structure and ground state.", "The magnetic order is undecided, since the lowest states are too close to rank with confidence. The spins lie 8.1 Å or more apart and hardly couple, so they would be paramagnetic at all but the lowest temperatures."]}, "run_times": {"this_property": ["Our DFT code, r²SCAN+rVV10 single point with density of states (16 atoms, 5×5×5 k-mesh, 9×9×9 k-mesh for the density of states, spin-polarised): 44 s on 16 vCPUs (AMD EPYC)."]}}